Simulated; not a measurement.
{"formula": "Fe3Pd12Al", "space_group": "P4/mmm", "property": "electric field gradients and quadrupole couplings", "method": {"name": "r²SCAN", "program": "our DFT code", "known_error": "In our tests on 74 crystals, none a known magnet or with a U, 83 quadrupole couplings lay typically 10% from the measured ones, but small ones can be far off, and in four salts with nearly degenerate d orbitals Fe's Mössbauer splittings were mostly 1.6 to 3 times too large."}, "notes": ["The gradients are for atoms at rest. Vzz is the tensor's principal value of largest size. A coupling is the size of eQVzz/h, for the isotope's tabulated quadrupole moment Q (Stone, IAEA, INDC(NDS)-0833, 2021). A site's number counts its element's sites in the structure's order.", "The gradients are those of the magnetic state, whose order, uneven filling of the orbitals or slight distortion can give a site a gradient or an asymmetry that the structure's symmetry forbids. Where it makes a site's atoms differ, the largest is given. An NQR line leaves out the hyperfine field of that order, which would split it.", "The remaining notes are on the crystal's structure and ground state.", "r²SCAN puts the magnetic metals Cr, Fe and Co too low in energy beside many of their compounds, so one that has been made can seem unstable, most of all where that element is among its competing phases.", "r²SCAN can give a metal moments that are too large, or that the real one lacks, and can choose the wrong order."], "caution": "Some of these results are doubtful; see the notes after them.", "values": {"sites": {"Fe1": {"Vzz_1e21_V_per_m2": -0.35, "asymmetry": 0.0}, "Fe2": {"Vzz_1e21_V_per_m2": 0.7, "asymmetry": 0.0}, "Pd1": {"Vzz_1e21_V_per_m2": -2.15, "asymmetry": 0.0, "isotope": "105Pd", "quadrupole_coupling_size_MHz": 34.4, "highest_NQR_line_MHz": 10.3}, "Pd2": {"Vzz_1e21_V_per_m2": -5.37, "asymmetry": 0.0, "isotope": "105Pd", "quadrupole_coupling_size_MHz": 85.7, "highest_NQR_line_MHz": 25.7}, "Pd3": {"Vzz_1e21_V_per_m2": -3.04, "asymmetry": 0.0, "isotope": "105Pd", "quadrupole_coupling_size_MHz": 48.5, "highest_NQR_line_MHz": 14.6}, "Pd4": {"Vzz_1e21_V_per_m2": -2.5, "asymmetry": 0.08, "isotope": "105Pd", "quadrupole_coupling_size_MHz": 39.9, "highest_NQR_line_MHz": 12.0}, "Pd5": {"Vzz_1e21_V_per_m2": -4.55, "asymmetry": 0.02, "isotope": "105Pd", "quadrupole_coupling_size_MHz": 72.6, "highest_NQR_line_MHz": 21.8}, "Al": {"Vzz_1e21_V_per_m2": -0.13, "asymmetry": 0.0, "Vzz_axis": "along c", "isotope": "27Al", "quadrupole_coupling_size_MHz": 0.476, "highest_NQR_line_MHz": 0.143}}}, "structure": {"cell": {"a": 3.866, "c": 15.42}, "sites": [["Fe", "1a", 0, 0, 0], ["Fe", "2g", 0, 0, 0.2513], ["Pd", "1c", 0.5, 0.5, 0], ["Pd", "1d", 0.5, 0.5, 0.5], ["Pd", "2h", 0.5, 0.5, 0.249], ["Pd", "4i", 0, 0.5, 0.1244], ["Pd", "4i", 0, 0.5, 0.3741], ["Al", "1b", 0, 0, 0.5]], "relaxed_in": "r²SCAN", "starting_structure": "a calculated one from the Alexandria database"}, "ground_state": {"method": "r²SCAN", "program": "our DFT code", "energy_above_hull_meV_per_atom": 14, "magnetic_order": "ferromagnetic"}, "notes_on_the_results": {"notes": ["By Löwdin's projections, Al's p orbital along the axis of Vzz holds 0.73 electrons, and the two across it 0.68 each on average. These counts move charge from anions to cations, so they compare only between sites with like neighbours, and to about 0.03 electron. In our tests an imbalance of under 0.2 electron followed the gradient poorly.", "The gradient at Pd1, Pd2, Pd3, Pd4 and Pd5 is what is left of large parts that cancel. In our repeats of gradients over 0.3 × 10²¹ V/m² that passed our other checks, our DFT code's and VASP's sizes differed by over a quarter at 3 of 36 sites of Pd and 12 of 55 of Pt.", "At Fe1, Fe2, Pd1, Pd2, Pd3, Pd4 and Pd5, a coarser mesh of k-points may change the gradient by up to a quarter, or by 0.04 × 10²¹ V/m² where it is small."]}, "run_times": {"this_property": ["Our DFT code, r²SCAN single point with electric field gradients, 2 runs (16 atoms, spin-polarised): 42 s (392 k-points) and 63 s (864 k-points) on 16 vCPUs (AMD EPYC).", "Our DFT code, r²SCAN single point (16 atoms, 1,152 k-points, spin-polarised): 69 s on 16 vCPUs (AMD EPYC).", "Together these used 46 vCPU-minutes."]}}